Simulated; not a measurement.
{"material": "amorphous Si₉₁La₉ oxide", "nominal_atomic_percent": {"La": 3.05, "O": 66.16, "Si": 30.8}, "how_its_cells_were_made": "The learned potential PET-MAD-S 1.6 cooled 6 melts of about 100 atoms (starting temperature 4000 to 4400 K) at 88 to 97 K/ps, with its pressure corrected to DFT's, to 45% of their starting temperature, and then to 300 K in a few ps. VASP, in r²SCAN+rVV10 without spin, then relaxed each glass's atoms and volume at 0 K. Springs kept the hot anions from pairing. So fast a quench leaves more disorder than a real glass has, and the composition may really crystallise or unmix.", "cell": "Number 2 of 6. One cell's values scatter about the glass's.", "atoms_in_the_cell": {"La": 2, "O": 65, "Si": 31}, "structure": {"method": "A learned potential's quench, last relaxed in r²SCAN+rVV10 by our DFT code.", "cubic_cell_side_angstrom": 11.483, "positions_angstrom": {"La": [[4.06, 7.59, 3.68], [4.3, 3.53, 9.4]], "O": [[2.13, 0.32, 9.34], [3.22, 1.23, 1.08], [0.32, 8.25, 2.53], [6.91, 3.71, 2.27], [5.65, 1.54, 3.16], [2.11, 2.64, 10.71], [2.88, 4.53, 4.25], [5.9, 6.14, 6.79], [9.77, 11.2, 10.64], [3.25, 0.71, 3.98], [6.29, 3.21, 10.19], [3.56, 6.98, 5.77], [4.66, 8.24, 10.78], [1.9, 3.34, 1.97], [6.16, 8.51, 1.84], [10.39, 6.34, 3.88], [11.32, 0.93, 6.51], [2.52, 8.47, 1.14], [6.76, 9.79, 11.14], [1.04, 10.36, 7.49], [6.19, 5.16, 4.3], [8.3, 1.56, 2.9], [1.09, 10.84, 4.89], [0.4, 0.9, 11.36], [1.67, 10.62, 2.44], [7.73, 6.24, 2.17], [6.82, 1.59, 0.82], [4.97, 0.94, 10.66], [8.45, 10.39, 8.63], [7.72, 10.6, 2.0], [1.08, 7.43, 4.86], [3.77, 6.71, 8.39], [1.35, 7.55, 7.62], [3.83, 4.59, 6.87], [4.04, 3.73, 0.32], [6.12, 7.69, 4.62], [5.41, 6.02, 1.85], [5.91, 10.91, 7.89], [10.5, 7.1, 6.4], [0.39, 3.74, 4.25], [5.46, 0.48, 5.58], [3.22, 9.37, 8.37], [10.33, 10.03, 6.2], [9.1, 8.44, 4.55], [10.16, 0.01, 1.8], [4.96, 1.95, 7.91], [6.59, 8.58, 8.79], [0.89, 5.29, 6.38], [8.95, 10.99, 4.26], [3.42, 0.06, 7.06], [6.91, 7.18, 11.18], [1.93, 2.97, 6.18], [1.22, 5.79, 2.74], [10.77, 3.3, 6.8], [9.5, 1.32, 8.38], [3.27, 10.41, 11.15], [8.22, 6.16, 5.54], [5.11, 10.87, 1.41], [0.36, 2.14, 8.9], [2.19, 7.97, 10.14], [4.43, 2.73, 5.12], [3.35, 9.58, 4.15], [7.67, 9.63, 6.36], [7.52, 0.91, 9.95], [0.21, 9.83, 0.45]], "Si": [[0.35, 6.95, 3.47], [2.38, 10.81, 3.91], [1.17, 9.31, 1.65], [2.46, 10.8, 8.09], [2.85, 2.8, 0.74], [6.89, 2.11, 2.32], [1.59, 4.28, 3.25], [6.61, 7.05, 1.29], [8.85, 0.24, 9.42], [4.13, 0.14, 0.33], [6.63, 6.38, 5.34], [0.63, 6.88, 6.35], [8.96, 9.81, 5.37], [4.28, 6.19, 6.91], [6.46, 10.01, 1.24], [8.82, 0.04, 2.74], [0.54, 3.79, 5.89], [7.13, 9.87, 7.88], [4.98, 0.55, 7.15], [6.23, 8.45, 10.36], [10.81, 1.91, 7.67], [10.85, 11.23, 0.35], [3.18, 8.79, 11.15], [6.42, 1.74, 10.75], [1.21, 1.44, 10.07], [2.61, 7.88, 8.57], [3.28, 3.7, 5.62], [6.57, 5.17, 2.73], [0.2, 10.88, 6.22], [9.52, 6.99, 5.11], [4.69, 1.3, 4.43]]}}, "density": {"method": "The volume that VASP's r²SCAN+rVV10 gave after the learned potential's quench.", "known_error": "It was 4% from the measured density (root mean square) in 45 oxide glasses and dense films.", "caution": "Some of these results are doubtful; see the notes after them.", "g_per_cm3": 2.4, "notes_on_the_results": {"caution": ["In this cell, 10% of the volume lies over 2.2 Å from any atom, where another cell of this glass has 2%. Such holes can put the density, the conductivity and the dielectric constants far under a dense film's."]}}, "thermal_conductivity": {"method": "Calculated by the harmonic theory of Allen and Feldman, in r²SCAN+rVV10 without spin, by our plane-wave PAW DFT code. That relaxed the cell's atoms again at its volume, to 0.003 eV/Å, and found its force constants by perturbation theory, at 500 eV and Γ. They were interpolated to 4×4×4 wavevectors, with the long-ranged forces of the Born charges. A mode's diffusivity sums its couplings to the others by the heat flux, and we gave that sum's delta function a Gaussian's standard deviation of 1.5 meV, which is four spacings of the lower half of the modes. The modes have Bose–Einstein statistics, and the structure is frozen at every temperature. Anharmonicity, the long free paths of sound waves, any electrons' heat and a film's interfaces are left out.", "known_error": "It usually reads low, and it failed its check on films. For about 55 bulk oxide glasses at room temperature, it gave a median 0.8 of the measured value, and 0.65 to 1.1 for eight in ten. About a quarter of those were measured as diffusivities, which we multiplied by our own heat capacities. For 19 oxide and nitride films the median was 0.8 too, but that range was 0.5 to 1.6, and it predicted the changes between one laboratory's films no better than assuming none. In–Zn and In–Ga–Zn oxides read 0.45 to 0.75, and no oxide of Hf or Zr could be checked. Other temperatures are nearly unchecked, and the cold values can be much lower still, as Si₃N₄'s was at 100 K.", "at_300_k_w_per_m_k": 0.818, "along_x_y_and_z_at_300_k_w_per_m_k": [0.815, 0.739, 0.9], "by_temperature_w_per_m_k": {"100 K": 0.391, "150 K": 0.552, "200 K": 0.668, "250 K": 0.753, "300 K": 0.818, "400 K": 0.909, "500 K": 0.967, "600 K": 1.01}}, "dielectric_response": {"method": "Perturbation theory in r²SCAN+rVV10 by our DFT code, on a shifted 2×2×2 mesh, with the ions' part from the harmonic modes at Γ. One soft mode can dominate that part in a cell.", "known_error": "These weren't themselves checked against measurements. In 356 oxide cells both constants were a median 2% above those of a method in VASP, whose static constant erred by about 25% against measured oxides. That one was 1.6 to 1.8 times too high for five of nine films with much La or Zr, and only 0.4 to 0.6 of the four highest measured constants, those of Nb₂O₅, SrTa₂O₆, LaLuO₃ and a bismuth borate.", "electronic_dielectric_constant": 2.19, "static_dielectric_constant": 4.32, "mean_born_charges_e": {"La": 3.51, "O": -1.62, "Si": 3.17}}, "run_times": ["r²SCAN+rVV10 relaxation, perturbation theory with a field and Allen–Feldman sums in our DFT code (98 atoms): 776 s on 16 vCPUs (AMD EPYC)."]}